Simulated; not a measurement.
{"formula": "Tl3Cd2VF9", "space_group": "P-3m1", "property": "band gap", "method": {"name": "HSE06, without phonons or spin–orbit coupling", "program": "dft", "known_error": "In our tests on 44 magnetic insulators of 3d metals, HSE06 missed the measured gap, mostly an edge of absorption, by 0.7 eV on average, and was usually too wide."}, "notes": ["Spin–orbit coupling, which is left out, may narrow this gap.", "In our tests on 202 insulators with thallium, it took 0.15 eV off the gap in the median, and up to 1.0.", "HSE06 can hold up moments and open a false gap in a compound that is really a metal, as many with one d electron or a mixed valence are.", "HSE06 with spin–orbit coupling isn't set up here for magnets.", "The remaining notes are on the crystal's structure and ground state.", "The ground state's two gaps alone don't show whether spin–orbit coupling has inverted the bands.", "r²SCAN+U can choose the wrong magnetic order, or give one to a crystal that really has none."], "caution": "The crystal's structure or ground state is in some doubt; see the notes after the results.", "structure": {"cell": {"a": 6.128, "c": 7.504}, "sites": [["Tl", "1a", 0, 0, 0], ["Tl", "2d", "1/3", "2/3", 0.3334], ["Cd", "2d", "1/3", "2/3", 0.8245], ["V", "1b", 0, 0, 0.5], ["F", "3e", 0.5, 0, 0], ["F", "6i", 0.1611, 0.8389, 0.6584]], "relaxed_in": "r²SCAN+U (U = 1 eV on V)", "starting_structure": "a calculated one from the Alexandria database"}, "values": {"band_gap_eV": 1.45, "gap_type": "direct", "valence_top_at": "L", "conduction_bottom_at": "L", "least_direct_gap_eV": 1.45, "band_gap_with_spin_orbit_eV": null, "sizes_of_the_largest_moments_within_atomic_spheres_μB": {"V": 2.28}}, "ground_state": {"method": "r²SCAN+U", "program": "dft", "energy_above_hull_meV_per_atom": 23, "band_gap_eV": 0.59, "band_gap_with_spin_orbit_eV": 0.45, "magnetic_order": "ferromagnetic", "kind_of_order_is_decided_in_this_method": false}, "notes_on_the_results": {"notes": ["Both edges belong to the majority spin.", "The valence bands are as high at M, to within 0.01 eV.", "The remaining notes are on the crystal's structure and ground state.", "The magnetic order is undecided, since the lowest states are too close to rank with confidence."]}, "run_times": {"this_property": ["HSE06 single point with band energies (15 atoms, 36 k-points, bands at 3 k-points, spin-polarised): 43 s on 16 vCPUs (AMD EPYC)."]}}